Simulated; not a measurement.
{"title": "Selective deposition: Ti(NMe₂)₄ [tetrakis(dimethylamido)titanium] on a layer of the inhibitor aniline on bare Ru(0001)", "layer": {"each_molecule_binds_by": "aniline → C₆H₆N* + ½ H₂", "molecules_in_the_full_cell": 3, "molecules_per_nm2": 1.9, "note": "The layer is taken as given here, whether or not it would form and last at a process's temperature."}, "notation": "A star marks what is bound to the surface, and an inhibitor's group is written as its formula in square brackets.", "series": [{"series": "Selective deposition: Ti(NMe₂)₄ [tetrakis(dimethylamido)titanium] on a layer of aniline on each surface", "what_changes": "the surface"}, {"series": "Selective deposition: each precursor on a layer of aniline on bare Ru(0001)", "what_changes": "the precursor"}, {"series": "Selective deposition: Ti(NMe₂)₄ [tetrakis(dimethylamido)titanium] on a layer of each inhibitor on bare Ru(0001)", "what_changes": "the inhibitor"}], "method": {"slab": "The slab was cut from the bulk crystal, with 4 atomic layers. The lowest 2 are held at the bulk's places. Its pattern was then repeated in a wider cell. Learned potentials proposed the layer's packing. For this record DFT relaxed all but the 50 held atoms of the slab's 139 (Ru₁₀₀C₁₈H₁₈N₃), in a periodic cell of 13.49 by 13.49 Å at 120° (1.57 nm²) that is 27.5 Å high. Those atoms and that height are the full layer's.", "dft": "Plane-wave PAW DFT, with a cutoff of 510 eV (around which the plane waves fade out), a 2×2 mesh of k-points shifted from Γ by 0.5 and 0.5 of a step, Gaussian smearing of 0.2 eV and a dipole correction. Each gas is one molecule in a box, at the same cutoff. Structures were converged on r²SCAN+rVV10's own forces, to 0.05 eV/Å, or at worst 0.1, unless a doubt says otherwise, by our optimiser, in which a learned potential only chooses the next point. Each energy is then a single point with a search for lower electronic states, magnetic ones included. The values in optB88-vdW and rev-vdW-DF2 are such single points on r²SCAN+rVV10's structures, and not those methods' own minima or saddles.", "search": "The structures were proposed by the potential PET-MAD (PET-MAD-S 1.6, learned from r²SCAN without spin), with D3(BJ) added. For binding, the whole precursor was dropped on the layer from up to 32 starts, and the lowest were briefly annealed with the layer. A reaction's own start counts as bound too, unless the potential's way in to it has a hump that would hinder it. A lower start behind such a hump is noted, or listed as a reaction if it binds by over 1.8 eV. Each search's energies count from the lowest, in DFT, of a few forms of the layer alone, among them any lower one that it had itself made. These reactions were searched, unless a note says otherwise: the sort that is fastest on the clean face and up to two others, at the roomiest places that the layer leaves, and the likeliest of a few sorts of attack on the inhibitor. For each, the precursor was lowered into the layer from up to 32 starts, held with its bonds half made, and annealed. The lowest structures were climbed to saddles, or scanned along those bonds. Where the top was low, the precursor was also drawn back out by stages, to look for a higher point on its way in. DFT then converged the best path's top and its products, but didn't follow the path between them. A saddle has a negative curvature in DFT along the reacting bonds, and may have soft unstable motions besides. Where none was reached, the top is a structure that springs held, without the springs' energy, which can lie above or below the true saddle. Where the way in has a top too, the values are for the one whose free energy at 500 K is estimated to be higher, and each rate takes whichever is higher by its own method and temperature. A second learned potential also annealed some of the best structures, and its structure is used where DFT found that clearly lower. A lower pose or path, or another reaction altogether, may exist.", "states": "All of these are r²SCAN+rVV10's, unless a key names another method. An atom's number is its place in the cell, and a bonded neighbour is any atom within about 1.3 times the sum of the covalent radii, which at a saddle can be a mere contact. Energies count from the surface before the step, with any arriving gas far away. The dipole is the whole cell's, and is positive where its positive end is on top. The room above a site is the mean distance to the inhibitors' nearest heavy atom from points 1.5, 3 and 4.5 Å above it, each counted up to 6 Å. Positions are those of the precursor and the atoms that hold it, with the vacuum along +z.", "rates": "Rates are by transition-state theory, from each named method's energies on r²SCAN+rVV10's structures, with a value for each temperature. The spread is the range of the methods' logarithms. rev-vdW-DF2 and optB88-vdW are close kin, so their agreement shows little. Gases are ideal, with their translation, rigid rotation, symmetry number and spin. Estimated vibrations come from a rule of ours, which turns a gas's rigid motions into soft vibrations and is fitted to calculated ones, so their prefactors are only typical ones. On 919 calculated states, most of them outside that fit, it misses the free energy's thermal part by 12% on average (about 13-fold in a rate at 280 °C), and by far more with bulky ligands, so it's shifted to match a like calculated state where there is one. For a bulky precursor that is bonded or reacting on an insulator's layer, that shift instead comes from fits of ours to how tightly its structure is held, made on about 4,000 calculated states. With each face left out in turn, they miss those states' thermal part by 5% on average (about threefold in a rate at 250 °C). They're less sure in the most crowded states, and at a top that is no saddle. On a conductor's layer the same fits are used, and are less sure, since they were made on insulators. They're corrected there by half of their mean miss on the clean face, for that precursor or else for others. Every site is taken to cover 0.2 nm², to match the calculated one, to ignore its neighbours and to trap each molecule that strikes it while it's empty. Desorption follows from that by detailed balance. “At once” marks a constant over kT/h, about 10¹³ s⁻¹, where this theory fails and no spread is given. A reaction's rate is how fast an unreacted site is converted for good, if that were its only reaction. A product can fall back until its by-product leaves, or until a further step uses it up, which is assumed to take a second. Only the time that a site spends unreacted is counted, so a rate can exceed that step's. An H atom that splits off an arriving molecule on a metal is assumed not to return. The rate includes the wait for a molecule, so it can't exceed the collisions, and methods that all reach that limit may still differ on the barrier. Tunnelling, other conformers and a weakly bound molecule's free gliding are left out, so the spread isn't the whole error. These are single steps on an ideal face, and not rates of growth."}, "known_errors": ["This method's transition states missed our check against measurements: r²SCAN+rVV10 put 18 of 19, mostly of small molecules on silicon and metals, lower against the gas than experiments do, and was off by 0.38 eV on average (76% of their mean size, or 3.7 decades in a rate at 250 °C), and rev-vdW-DF2 by 0.30 eV (59%). A second check judged r²SCAN+rVV10's mean errors by pass marks that we fixed beforehand. Its measurements are mostly of small molecules, and its desorptions mostly of weakly bound ones, near 200 K. The 55 free-energy barriers to desorption from metals were 22% off, mostly too high, which passes, but is no better than guessing one value for all (rev-vdW-DF2 was 30% off, mostly too low, and misses). Without Au and Ag r²SCAN+rVV10's error is 32%, which would miss. The 31 on bare oxides and graphite were 18% off, which passes (rev-vdW-DF2 was 29% off, and misses). The 20 prefactors of desorption were 1.5 decades off, mostly too high, which only just passes, but is no better than guessing one value for all. The 16 free-energy barriers to a first reaction on metals were 26% off, mostly too low, which misses (rev-vdW-DF2 was 26% off, mostly too low, and misses). The 14 free-energy barriers to a layer's decomposition on metals were 51% off, mostly too high, which misses, and is no better than guessing one value for all (rev-vdW-DF2 was 50% off, and misses). The worst was four times too high, in a perfect layer that left its fragments no free site, and 3 more layers gave no value. The 10 chances that a precursor reacts at a collision were 4.2 decades off, too high in 8, which misses, and is no better than guessing one value for all (rev-vdW-DF2 was 4.0 decades off, too high in 8, and misses). About half of those references are our estimates from the dose that saturates a face, whereas the calculation is for its best site. The 12 chances that H₂ or CH₄ reacts at a collision with a metal were 1.6 decades off, too high in 12, which passes (rev-vdW-DF2 was 1.0 decades off, too high in 10, and passes). The 43 full layers' densities were 27% off, which misses. On metals the outcome was right for 42 of 43 molecules that react on heating, and 18 of 27 that leave whole, which misses. Another 5 of its slowest cases hadn't ended. No rate was checked for a precursor of Mo, Ru or Hf, on a native oxide, or for any precursor on a layer.", "The layer is one packing in a small periodic cell, on an ideal slab, and a missing molecule repeats in every cell. A real layer has a range of gaps, and boundaries and dirt, and can spread aside to make room. A co-reactant can also change it, as by hydrolysing a silane's remaining ligands. So these numbers don't say whether a real film grows. No barrier in a layer has been checked against a measurement.", "Forty cases on layers were searched again, from another seed and with twice the effort. In r²SCAN+rVV10, 76 bound states moved by 0.06 eV on average (5% of the binding), and three were lower by 0.2 to 0.9 eV. 126 reactions' tops moved by 0.15 eV (13% of their mean distance from the gas's level): 12 were lower by 0.2 to 1.3 eV, and 14 higher by 0.2 to 1.0. So the fastest rate at 250 °C moved over a hundredfold on 17 of 75 faces. Both searches share their potentials and their rules for sites, and can miss the same path.", "Outside the rates, energies are electronic ones, extrapolated to no smearing, with no zero-point, thermal or entropy terms and no spin–orbit coupling. They hold for this slab and coverage, and the slab's size wasn't varied for this case.", "These are calculated steps on ideal slabs, and no forecast of whether or where a film grows, even where the methods agree. A rule that we built on such steps called 22 of 50 published cases of selective deposition rightly (44%), where always saying “no selectivity” gets 25."], "on_the_full_layer": {"the_layer_alone": {"room_above_the_roomiest_site_Å": 3.2, "work_function_eV": 3.72, "dipole_e_Å": 1.22}, "binding": {"value": {"quantity": "adsorption energy of the whole precursor, which is negative where it binds", "eV": {"r²SCAN+rVV10": -0.98, "optB88-vdW": -1.1, "rev-vdW-DF2": -0.81}, "agreement": "The slab's 3 methods with dispersion agree on the sign, and span 0.29 eV, or 30% of r²SCAN+rVV10's value."}, "held_by": "no bond or hydrogen bond, going by distances", "shortest_distances_Å": {"its H to the face's Ru": 2.68}, "height_of_its_Ti_above_the_undisturbed_layer's_highest_heavy_atom_Å": 3.2, "bader_charge_of_the_bound_molecule_e": -0.02}, "reactions": [{"sort": "scission of one of its C–H bonds", "equation": "Ti(NMe₂)₄ → C₈H₂₃N₄Ti* + H*, by C–H scission", "outcome": "DFT converged a saddle, which in the learned potential leads from the whole precursor to the products. On the way in between the inhibitors, the potential found no hump that lay above both its own top of the reaction and a level 1.1 eV under the gas.", "values": [{"quantity": "energy of the saddle, from the layer and the gas apart", "eV": {"r²SCAN+rVV10": -0.33, "optB88-vdW": -0.27, "rev-vdW-DF2": -0.1}, "agreement": "The slab's 3 methods with dispersion agree on the sign, and span 0.23 eV, or 70% of r²SCAN+rVV10's value."}, {"quantity": "barrier, from the bound precursor to the saddle", "eV": {"r²SCAN+rVV10": 0.66, "optB88-vdW": 0.83, "rev-vdW-DF2": 0.72}, "agreement": "The slab's 3 methods with dispersion span 0.17 eV, or 26% of r²SCAN+rVV10's value."}, {"quantity": "that top less the same reaction's on the clean face, each from its own reactants apart, in its own cell and at its own best site, which needn't be the same one", "eV": {"r²SCAN+rVV10": 3.02, "optB88-vdW": 2.26, "rev-vdW-DF2": 2.55}, "agreement": "The slab's 3 methods with dispersion agree on the sign, and span 0.76 eV, or 25% of r²SCAN+rVV10's value."}, {"quantity": "reaction energy with all the products on the surface, from the layer and the gas apart", "eV": {"r²SCAN+rVV10": -1.16, "optB88-vdW": -0.96, "rev-vdW-DF2": -0.81}, "agreement": "The slab's 3 methods with dispersion agree on the sign, and span 0.35 eV, or 30% of r²SCAN+rVV10's value."}], "states": [{"state": "the reaction's top", "energy_eV": -0.33, "lengths_Å": {"C141–H145": 1.59, "H145–Ru97": 1.68, "C141–Ru97": 2.43}, "height_of_its_Ti_above_the_undisturbed_layer's_highest_heavy_atom_Å": 2.9, "bonded_neighbours_Å": {"Ru97": "H145 1.68, C141 2.43, 9 Ru at 2.64 to 2.73", "C141": "H146 1.09, H144 1.11, N142 1.40, Ru97 2.43", "H145": "Ru97 1.68"}, "bader_charges_e": {"Ru97": 0.05, "C141": 0.29, "H145": -0.07}, "work_function_eV": 3.2, "dipole_e_Å": 1.66}, {"state": "the products on the surface", "energy_eV": -1.16, "lengths_Å": {"C141–H145": 3.45, "H145–Ru97": 3.32, "C141–Ru97": 2.17}, "height_of_its_Ti_above_the_undisturbed_layer's_highest_heavy_atom_Å": 2.6, "bonded_neighbours_Å": {"Ru97": "C141 2.17, 9 Ru at 2.59 to 2.71", "C141": "H146 1.10, H144 1.14, N142 1.44, Ru97 2.17", "H145": "Ru93 1.88, Ru94 1.89, Ru98 1.92"}, "bader_charges_e": {"Ru97": 0.12, "C141": 0.15, "H145": -0.3}, "work_function_eV": 3.32, "dipole_e_Å": 1.56}], "positions_Å": {"the reaction's top": "Ru97 4.03 10.14 12.40; Ti140 3.95 9.64 17.41; C141 3.78 10.65 14.76; N142 4.72 10.27 15.72; C143 6.09 10.61 15.48; H144 3.87 11.69 14.40; H145 3.27 9.52 13.77; H146 2.76 10.54 15.15; H147 6.73 10.22 16.28; H148 6.26 11.69 15.40; H149 6.46 10.17 14.52; C150 2.01 11.11 19.06; N151 3.12 11.20 18.13; C152 3.37 12.57 17.73; H153 1.09 11.53 18.63; H154 1.82 10.06 19.32; H155 2.22 11.65 19.99; H156 4.21 12.62 17.03; H157 3.61 13.20 18.59; H158 2.49 13.01 17.23; C159 1.32 8.68 16.61; N160 2.59 8.30 17.19; C161 2.62 6.91 17.58; H162 1.24 9.77 16.52; H163 0.48 8.34 17.23; H164 1.18 8.26 15.60; H165 3.59 6.64 18.01; H166 1.85 6.70 18.34; H167 2.43 6.23 16.73; C168 5.95 9.58 19.73; N169 5.37 9.07 18.51; C170 6.07 7.92 17.98; H171 5.39 10.45 20.08; H172 5.95 8.82 20.52; H173 7.00 9.88 19.58; H174 5.60 7.57 17.05; H175 7.12 8.16 17.73; H176 6.07 7.08 18.68"}}, {"sort": "scission of its Ti–NMe₂ bond", "equation": "Ti(NMe₂)₄ → Ti(NMe₂)₃* + NMe₂*"}, {"sort": "an attack at the inhibitor's own N–H", "equation": "[C₆H₅N]H* + Ti(NMe₂)₄ → [C₆H₅N]Ti(NMe₂)₃* + HNMe₂", "outcome": "DFT converged a saddle, which in the learned potential leads from the whole precursor to the products. On the way in between the inhibitors, the potential found no hump that lay above both its own top of the reaction and a level 1.1 eV under the gas.", "values": [{"quantity": "energy of the saddle, from the layer and the gas apart", "eV": {"r²SCAN+rVV10": -0.31, "optB88-vdW": -0.44, "rev-vdW-DF2": -0.21}, "agreement": "The slab's 3 methods with dispersion agree on the sign, and span 0.23 eV, or 74% of r²SCAN+rVV10's value."}, {"quantity": "barrier, from the bound precursor to the saddle", "eV": {"r²SCAN+rVV10": 0.67, "optB88-vdW": 0.66, "rev-vdW-DF2": 0.6}, "agreement": "The slab's 3 methods with dispersion span 0.07 eV, or 10% of r²SCAN+rVV10's value."}, {"quantity": "reaction energy with all the products on the surface, from the layer and the gas apart", "eV": {"r²SCAN+rVV10": -1.16, "optB88-vdW": -1.18, "rev-vdW-DF2": -0.87}, "agreement": "The slab's 3 methods with dispersion agree on the sign, and span 0.31 eV, or 27% of r²SCAN+rVV10's value."}, {"quantity": "reaction energy with its last product in the gas, from the layer and the gas apart", "eV": {"r²SCAN+rVV10": -0.79, "optB88-vdW": -0.7, "rev-vdW-DF2": -0.53}, "agreement": "The slab's 3 methods with dispersion agree on the sign, and span 0.26 eV, or 33% of r²SCAN+rVV10's value."}], "states": [{"state": "the reaction's top", "energy_eV": -0.31, "lengths_Å": {"H108–N142": 1.16, "Ti140–N101": 3.57, "N101–H108": 1.47, "Ti140–N142": 2.09}, "height_of_its_Ti_above_the_undisturbed_layer's_highest_heavy_atom_Å": 3.4, "bonded_neighbours_Å": {"N101": "C102 1.36, Ru78 1.98", "H108": "N142 1.16", "Ti140": "N169 1.87, N151 1.88, N160 1.89, N142 2.09", "N142": "H108 1.16, C143 1.47, C141 1.47, Ti140 2.09"}, "bader_charges_e": {"N101": -1.13, "H108": 0.49, "Ti140": 2.04, "N142": -1.2}, "work_function_eV": 2.49, "dipole_e_Å": 2.3}, {"state": "the products on the surface", "energy_eV": -1.16, "lengths_Å": {"H108–N142": 1.03, "Ti140–N101": 1.97, "N101–H108": 3.22, "Ti140–N142": 2.48}, "height_of_its_Ti_above_the_undisturbed_layer's_highest_heavy_atom_Å": 1.9, "bonded_neighbours_Å": {"N101": "C102 1.38, Ti140 1.97, Ru78 2.07", "H108": "N142 1.03", "Ti140": "N169 1.93, N160 1.95, N151 1.97, N101 1.97, N142 2.48", "N142": "H108 1.03, C143 1.47, C141 1.47, Ti140 2.48"}, "bader_charges_e": {"N101": -1.25, "H108": 0.34, "Ti140": 2.09, "N142": -1.07}, "work_function_eV": 3.55, "dipole_e_Å": 1.37}, {"state": "the surface without what leaves", "energy_eV": -0.79, "lengths_Å": {"Ti140–N101": 1.91}, "height_of_its_Ti_above_the_undisturbed_layer's_highest_heavy_atom_Å": 1.2, "bonded_neighbours_Å": {"N101": "C102 1.36, Ti140 1.91, Ru78 2.07", "Ti140": "N101 1.91, N151 1.92, N169 1.93, N160 1.94"}, "bader_charges_e": {"N101": -1.3, "Ti140": 2.06}, "work_function_eV": 3.52, "dipole_e_Å": 1.4}]}], "rates": {"celsius": [150, 250, 350], "gas_pressure_Pa": 10, "log10_collisions_with_a_site_per_second": [4.2, 4.2, 4.1], "the_whole_molecule": {"vibrations": "estimated", "entropy_of_adsorption_J_per_mol_K_at_250_C_and_1_bar": -208, "desorption": {"log10_prefactor_per_second_at_250_C": 18.8, "arrhenius_activation_energy_eV_at_250_C": {"r²SCAN+rVV10": 0.87, "rev-vdW-DF2": 0.7, "optB88-vdW": 0.99}, "log10_rate_constant_per_second": {"r²SCAN+rVV10": [8.4, 10.4, 11.8], "rev-vdW-DF2": [10.5, 12.1, "at once"], "optB88-vdW": [7.1, 9.3, 10.8], "spread": [3.4, 2.8, null]}}, "log10_share_of_sites_taken_if_it_did_not_react": {"r²SCAN+rVV10": [-4.2, -6.3, -7.6], "rev-vdW-DF2": [-6.2, -7.9, -9.0], "optB88-vdW": [-2.8, -5.1, -6.7], "spread": [3.4, 2.8, 2.3]}}, "reactions": [{"equation": "Ti(NMe₂)₄ → C₈H₂₃N₄Ti* + H*, by C–H scission", "note": "By r²SCAN+rVV10 at 150 °C its H could return within a second, so its rate holds only if that H is carried off.", "vibrations": "estimated", "over_its_transition_state_from_the_bound_molecule": {"log10_prefactor_per_second_at_250_C": 12.1, "arrhenius_activation_energy_eV_at_250_C": {"r²SCAN+rVV10": 0.47, "rev-vdW-DF2": 0.53, "optB88-vdW": 0.64}, "log10_rate_constant_per_second": {"r²SCAN+rVV10": [6.5, 7.6, 8.3], "rev-vdW-DF2": [5.8, 7.0, 7.8], "optB88-vdW": [4.5, 5.9, 6.9], "spread": [2.0, 1.7, 1.4]}}, "log10_reverse_rate_constant_per_second": {"r²SCAN+rVV10": [3.0, 5.0, 6.3], "rev-vdW-DF2": [4.4, 6.1, 7.2], "optB88-vdW": [4.6, 6.3, 7.4], "spread": [1.6, 1.3, 1.1]}, "log10_chance_that_a_colliding_molecule_reacts_before_it_leaves": {"r²SCAN+rVV10": [-1.9, -2.9, -3.5], "rev-vdW-DF2": [-4.7, -5.1, -5.3], "optB88-vdW": [-2.6, -3.4, -3.9], "spread": [2.8, 2.2, 1.8]}, "log10_rate_per_site_per_second_if_it_were_the_only_reaction": {"r²SCAN+rVV10": [2.3, 1.3, 0.7], "rev-vdW-DF2": [-0.4, -0.9, -1.2], "optB88-vdW": [1.7, 0.8, 0.2], "spread": [2.7, 2.2, 1.9]}}, {"equation": "Ti(NMe₂)₄ → Ti(NMe₂)₃* + NMe₂*"}, {"equation": "[C₆H₅N]H* + Ti(NMe₂)₄ → [C₆H₅N]Ti(NMe₂)₃* + HNMe₂, where the inhibitor's group is in square brackets", "vibrations": "estimated", "over_its_transition_state_from_the_bound_molecule": {"log10_prefactor_per_second_at_250_C": 11.8, "log10_rate_constant_per_second": {"r²SCAN+rVV10": [5.3, 6.5, 7.4], "rev-vdW-DF2": [6.1, 7.2, 7.9], "optB88-vdW": [5.4, 6.6, 7.5], "spread": [0.8, 0.7, 0.5]}}, "log10_rate_per_site_per_second_if_it_were_the_only_reaction": {"r²SCAN+rVV10": [1.1, 0.2, -0.3], "rev-vdW-DF2": [-0.1, -0.7, -1.1], "optB88-vdW": [2.6, 1.5, 0.8], "spread": [2.7, 2.2, 1.9]}}]}}, "on_the_layer_with_one_molecule_missing": {"the_layer_alone": {"room_above_the_roomiest_site_Å": 4.9, "work_function_eV": 4.07, "dipole_e_Å": 0.94}, "binding": {"value": {"quantity": "adsorption energy of the whole precursor, which is negative where it binds", "eV": {"r²SCAN+rVV10": -2.81, "optB88-vdW": -2.14, "rev-vdW-DF2": -2.1}, "agreement": "The slab's 3 methods with dispersion agree on the sign, and span 0.71 eV, or 25% of r²SCAN+rVV10's value."}, "held_by": "bonding of its Ti to the face's Ru and bonding of its N to the face's Ru", "shortest_distances_Å": {"its N to the face's Ru": 2.18, "its Ti to the face's Ru": 2.76}, "height_of_its_Ti_above_the_undisturbed_layer's_highest_heavy_atom_Å": 0.3, "bader_charge_of_the_bound_molecule_e": -0.08}, "reactions": [{"sort": "scission of one of its C–H bonds", "equation": "Ti(NMe₂)₄ → C₈H₂₃N₄Ti* + H*, by C–H scission", "outcome": "DFT converged a saddle, which in the learned potential leads from the whole precursor to the products. On the way in between the inhibitors, the potential found no hump that lay above both its own top of the reaction and a level 1.1 eV under the gas.", "values": [{"quantity": "energy of the saddle, from the layer and the gas apart", "eV": {"r²SCAN+rVV10": -2.36, "optB88-vdW": -1.62, "rev-vdW-DF2": -1.67}, "agreement": "The slab's 3 methods with dispersion agree on the sign, and span 0.74 eV, or 31% of r²SCAN+rVV10's value."}, {"quantity": "barrier, from the bound precursor to the saddle", "eV": {"r²SCAN+rVV10": 0.45, "optB88-vdW": 0.52, "rev-vdW-DF2": 0.43}, "agreement": "The slab's 3 methods with dispersion span 0.09 eV, or 20% of r²SCAN+rVV10's value."}, {"quantity": "that top less the same reaction's on the clean face, each from its own reactants apart, in its own cell and at its own best site, which needn't be the same one", "eV": {"r²SCAN+rVV10": 0.98, "optB88-vdW": 0.91, "rev-vdW-DF2": 0.98}, "agreement": "The slab's 3 methods with dispersion agree on the sign, and span 0.07 eV, or 7% of r²SCAN+rVV10's value."}, {"quantity": "reaction energy with all the products on the surface, from the layer and the gas apart", "eV": {"r²SCAN+rVV10": -3.4, "optB88-vdW": -2.56, "rev-vdW-DF2": -2.65}, "agreement": "The slab's 3 methods with dispersion agree on the sign, and span 0.84 eV, or 25% of r²SCAN+rVV10's value."}], "states": [{"state": "the reaction's top", "energy_eV": -2.36, "lengths_Å": {"C137–H140": 1.48, "H140–Ru89": 1.64, "C137–Ru89": 2.29}, "height_of_its_Ti_above_the_undisturbed_layer's_highest_heavy_atom_Å": 0.2, "bonded_neighbours_Å": {"Ru89": "H140 1.64, C137 2.29, 9 Ru at 2.61 to 2.74", "C137": "H141 1.10, H142 1.10, N138 1.45, Ru89 2.29", "H140": "Ru89 1.64"}, "bader_charges_e": {"Ru89": 0.04, "C137": 0.22, "H140": -0.03}, "work_function_eV": 3.24, "dipole_e_Å": 1.64}, {"state": "the products on the surface", "energy_eV": -3.4, "lengths_Å": {"C137–H140": 2.52, "H140–Ru89": 1.91, "C137–Ru89": 2.14}, "height_of_its_Ti_above_the_undisturbed_layer's_highest_heavy_atom_Å": 0.2, "bonded_neighbours_Å": {"Ru89": "H140 1.91, C137 2.14, 9 Ru at 2.60 to 2.78", "C137": "H142 1.10, H141 1.13, N138 1.45, Ru89 2.14", "H140": "Ru93 1.84, Ru94 1.86, Ru89 1.91"}, "bader_charges_e": {"Ru89": 0.16, "C137": 0.14, "H140": -0.29}, "work_function_eV": 3.26, "dipole_e_Å": 1.62}], "positions_Å": {"the reaction's top": "Ru76 -1.35 0.74 12.46; Ru81 -2.74 3.16 12.43; Ru85 0.04 3.10 12.45; Ru89 1.30 5.45 12.37; Ti127 -1.30 2.46 14.71; C128 -0.20 -0.28 15.13; N129 -1.39 0.40 14.63; C130 -2.52 -0.40 15.07; H131 -0.22 -0.35 16.23; H132 -0.12 -1.31 14.73; H133 0.69 0.25 14.82; H134 -2.56 -1.37 14.52; H135 -3.48 0.09 14.89; H136 -2.44 -0.66 16.14; C137 0.58 5.05 14.51; N138 0.43 3.61 14.51; C139 1.58 3.00 15.17; H140 1.57 5.96 13.90; H141 -0.39 5.57 14.45; H142 1.06 5.38 15.44; H143 1.34 1.99 15.50; H144 1.87 3.57 16.06; H145 2.47 2.94 14.50; C146 -4.37 2.68 14.95; N147 -3.12 3.32 14.57; C148 -3.06 4.63 15.20; H149 -4.55 2.74 16.03; H150 -4.40 1.64 14.64; H151 -5.25 3.17 14.46; H152 -2.07 5.06 15.14; H153 -3.74 5.34 14.70; H154 -3.34 4.56 16.26; C155 -0.55 3.62 17.51; N156 -1.22 2.64 16.68; C157 -2.14 1.89 17.51; H158 0.05 4.30 16.92; H159 -1.28 4.22 18.08; H160 0.10 3.14 18.26; H161 -2.78 1.24 16.91; H162 -1.62 1.26 18.24; H163 -2.80 2.56 18.08"}}], "not_searched": ["No further reaction was searched, since in the learned potential the precursor reacts freely with the face itself."], "rates": {"celsius": [150, 250, 350], "gas_pressure_Pa": 10, "log10_collisions_with_a_site_per_second": [4.2, 4.2, 4.1], "the_whole_molecule": {"vibrations": "estimated", "entropy_of_adsorption_J_per_mol_K_at_250_C_and_1_bar": -320, "desorption": {"log10_prefactor_per_second_at_250_C": 24.7, "arrhenius_activation_energy_eV_at_250_C": {"r²SCAN+rVV10": 2.75, "rev-vdW-DF2": 2.04, "optB88-vdW": 2.07}, "log10_rate_constant_per_second": {"r²SCAN+rVV10": [-8.1, -1.8, 2.4], "rev-vdW-DF2": [0.4, 5.0, 8.2], "optB88-vdW": [-0.1, 4.7, 7.9], "spread": [8.5, 6.8, 5.8]}}, "log10_share_of_sites_taken_if_it_did_not_react": {"r²SCAN+rVV10": [0.0, 0.0, 0.0], "rev-vdW-DF2": [0.0, -0.9, -4.0], "optB88-vdW": [0.0, -0.6, -3.7], "spread": [0.0, 0.9, 4.0]}}, "reactions": [{"equation": "Ti(NMe₂)₄ → C₈H₂₃N₄Ti* + H*, by C–H scission", "vibrations": "estimated", "over_its_transition_state_from_the_bound_molecule": {"log10_prefactor_per_second_at_250_C": 13.3, "arrhenius_activation_energy_eV_at_250_C": {"r²SCAN+rVV10": 0.4, "rev-vdW-DF2": 0.39, "optB88-vdW": 0.47}, "log10_rate_constant_per_second": {"r²SCAN+rVV10": [8.5, 9.4, 10.0], "rev-vdW-DF2": [8.7, 9.6, 10.2], "optB88-vdW": [7.7, 8.7, 9.5], "spread": [1.0, 0.9, 0.7]}}, "log10_reverse_rate_constant_per_second": {"r²SCAN+rVV10": [0.4, 2.8, 4.5], "rev-vdW-DF2": [1.2, 3.5, 5.0], "optB88-vdW": [1.6, 3.8, 5.3], "spread": [1.2, 1.0, 0.8]}, "log10_chance_that_a_colliding_molecule_reacts_before_it_leaves": {"r²SCAN+rVV10": [0.0, 0.0, 0.0], "rev-vdW-DF2": [0.0, 0.0, 0.0], "optB88-vdW": [0.0, 0.0, 0.0], "spread": [0.0, 0.0, 0.0]}, "log10_rate_per_site_per_second": {"r²SCAN+rVV10": [4.2, 4.2, 4.1], "rev-vdW-DF2": [4.2, 4.2, 4.1], "optB88-vdW": [4.2, 4.2, 4.1], "spread": [0.0, 0.0, 0.0]}}]}}, "run_times": ["annealing of the layer with the learned potential PET-MAD and D3(BJ), 2 runs (126 to 139 atoms): 431 to 497 s each on 16 vCPUs (AMD EPYC).", "search for the precursor's poses on the layer with the learned potential PET-MAD and D3(BJ), 2 runs (163 to 176 atoms): 707 to 1,574 s each on 16 vCPUs (AMD EPYC, Intel Xeon).", "search for the precursor's reaction in the layer with the learned potential PET-MAD and D3(BJ), 4 runs (163 to 176 atoms): 2,066 to 3,308 s each on 16 vCPUs (AMD EPYC, Intel Xeon).", "r²SCAN+rVV10 relaxation of a molecule in the DFT code, with the learned potential PET-MAD choosing the steps (37 atoms): 49 s on 16 vCPUs (AMD EPYC).", "r²SCAN+rVV10 single point of a molecule in the DFT code, with a search for lower electronic states (37 atoms): 38 s on 16 vCPUs (AMD EPYC).", "r²SCAN+rVV10 relaxation, with the learned potential PET-MAD choosing the steps, 14 runs (126 to 176 atoms): 83 to 1,253 s each on 16 vCPUs (AMD EPYC, Intel Xeon).", "anneals by molecular dynamics, and relaxations with a learned potential, and not DFT, 8 runs (163 to 176 atoms): 136 to 172 s each on one shared H100.", "r²SCAN+rVV10 single point, with a search for lower electronic states, 13 runs (126 to 176 atoms): 1,577 to 3,446 s each on 16 vCPUs (AMD EPYC, Intel Xeon).", "r²SCAN+rVV10 search for a saddle in the DFT code, with the learned potential PET-MAD choosing the steps, 5 runs (163 to 176 atoms): 458 to 4,512 s each on 16 vCPUs (AMD EPYC, Intel Xeon).", "r²SCAN+rVV10 relaxation of a molecule in the DFT code, with the learned potential PET-MAD choosing the steps (10 atoms): 28 s on 8 vCPUs (AMD EPYC).", "r²SCAN+rVV10 single point of a molecule in the DFT code, with a search for lower electronic states (10 atoms): 24 s on 8 vCPUs (AMD EPYC).", "rev-vdW-DF2 single point, with a search for lower electronic states, 13 runs (126 to 176 atoms): 818 to 2,818 s each on 16 vCPUs (AMD EPYC, Intel Xeon).", "optB88-vdW single point, with a search for lower electronic states, 13 runs (126 to 176 atoms): 752 to 3,320 s each on 16 vCPUs (AMD EPYC, Intel Xeon).", "rev-vdW-DF2 single point of a molecule in the DFT code, with a search for lower electronic states (37 atoms): 25 s on 16 vCPUs (AMD EPYC).", "optB88-vdW single point of a molecule in the DFT code, with a search for lower electronic states (37 atoms): 37 s on 16 vCPUs (AMD EPYC).", "rev-vdW-DF2 single point of a molecule in the DFT code, with a search for lower electronic states (10 atoms): 25 s on 8 vCPUs (Intel Xeon).", "optB88-vdW single point of a molecule in the DFT code, with a search for lower electronic states (10 atoms): 25 s on 8 vCPUs (Intel Xeon)."]}